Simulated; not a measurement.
{"formula": "Sc5Co2PtIn2", "space_group": "P4/mbm", "property": "magnetic moments under pressure", "method": {"name": "r²SCAN, from cells of slightly less and more volume with the shape and atoms relaxed, at 0 K", "program": "dft", "known_error": "In our tests of r²SCAN on three strongly magnetic metals, the net moment's fall with pressure was within 12% of the measured one in two of them, but three times too small in YFe₂, and in 29 crystals whose d ln m/d ln V was 1 or more, another meta-GGA found no magnetic order in half, and typically differed by a factor of two in the rest."}, "notes": ["The values leave out spin–orbit coupling.", "The remaining notes are on the crystal's structure and ground state.", "r²SCAN puts the magnetic metals Cr, Fe and Co too low in energy beside many of their compounds, so one that has been made can seem unstable, most of all where that element is among its competing phases.", "r²SCAN can give a metal moments that are too large, or that the real one lacks, and can choose the wrong order."], "caution": "The crystal's structure or ground state is in some doubt; see the notes after the results.", "values": {"log_moment_slope_with_log_volume": 4.15, "hydrostatic_bulk_modulus_GPa": 91.6}, "structure": {"cell": {"a": 10.855, "c": 3.242}, "sites": [["Sc", "2c", 0, 0.5, 0.5], ["Sc", "8j", 0.0711, 0.2008, 0.5], ["Co", "4g", 0.3672, 0.8672, 0], ["Pt", "2a", 0, 0, 0], ["In", "4g", 0.1733, 0.6733, 0]], "relaxed_in": "r²SCAN", "starting_structure": "a calculated one from the Alexandria database"}, "ground_state": {"method": "r²SCAN", "program": "dft", "energy_above_hull_meV_per_atom": 114, "magnetic_order": "ferromagnetic", "kind_of_order_is_decided_in_this_method": false}, "notes_on_the_results": {"notes": ["With 2% less and more volume (steps of 0.02 in ln V), and the shape and atoms relaxed, in the same magnetic order, the pressure changes by +1.91 and −1.75 GPa, which is a bulk modulus of 91.6 GPa. Each 1% of volume changes a by 0.36% and c by 0.28%.", "The integral of the spin density's size, which is 0.27 μB per atom, changes by −8.12% when squeezed and by +8.47% when stretched, so d ln m/d ln V is 4.15. The net moment changes by −0.024 and +0.025 μB per formula unit.", "The remaining notes are on the crystal's structure and ground state.", "The magnetic order is undecided, since the lowest states are too close to rank with confidence."]}, "run_times": {"this_property": ["r²SCAN relaxation in a fixed cell, 7 runs (20 atoms, 256 k-points, spin-polarised): from 31 s to 97 s (both of those: 2 steps) on 16 vCPUs, summing to 7.9 min."]}}